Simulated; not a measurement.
{"formula": "Cs3Cr2O8H", "space_group": "C2/m", "property": "spin–orbit splittings at the band edges", "method": {"name": "r²SCAN with spin–orbit coupling", "program": "dft", "known_error": "In our tests on 11 semiconductors with no atom heavier than tellurium, r²SCAN's split-off energies were typically 5% under the measured ones (in Carrier and Wei, arXiv:cond-mat/0403409), while its gaps are usually too narrow, and its spin splittings have had only one test against measurement (Sakano et al., arXiv:1205.3005)."}, "notes": ["The bands, and so the gap, were made self-consistent with spin–orbit coupling, with no atom moved.", "The crystal has an inversion, which with time reversal keeps every level twofold, so no band's spins are split.", "Coordinates of k are in the reciprocal axes of the conventional cell.", "The remaining notes are on the crystal's structure and ground state.", "In a chromate or an alkali metal's vanadate, the gap in r²SCAN can be too wide, as four were by 15 to 23% in our tests."], "values": {"r²SCAN_gap_without_the_coupling_eV": 3.22, "r²SCAN_gap_with_the_coupling_eV": 3.22, "valence_top_at": "near k = (0.33, 0.5, 0)", "conduction_bottom_at": "zone-boundary point k = (1, 0, −0.5)", "valence_spin_splitting_meV": 0, "valence_spin_splitting_coefficient_α_eV_Å": 0, "conduction_spin_splitting_meV": 0, "conduction_spin_splitting_coefficient_α_eV_Å": 0}, "structure": {"cell": {"a": 10.863, "b": 6.208, "c": 8.541, "beta": 112.55}, "sites": [["Cs", "2a", 0, 0, 0], ["Cs", "4i", 0.2009, 0, 0.617], ["Cr", "4i", 0.4273, 0, 0.2326], ["O", "4i", 0.2893, 0, 0.2639], ["O", "4i", 0.3959, 0, 0.0203], ["O", "8j", 0.0142, 0.2855, 0.3136], ["H", "2b", 0, 0.5, 0]], "relaxed_in": "r²SCAN", "starting_structure": "a calculated one, made by putting other elements into a structure from the Materials Project or the Crystallography Open Database and relaxing it with the learned potential PET-OMat"}, "ground_state": {"method": "r²SCAN", "program": "dft", "energy_above_hull_meV_per_atom": 3, "magnetic_order": "none"}, "notes_on_the_results": {"notes": ["Without the coupling, neither edge is a threefold level that lies clear of the other bands, so no split-off energy is given."]}, "run_times": {"this_property": ["r²SCAN+SOC single point with band energies (14 atoms, 45 k-points, with a search for the band edges over many further k-points): 32 s on 16 vCPUs (Intel Xeon)."]}}